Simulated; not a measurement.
{"material": "amorphous Sb₂₉Ge₂₁In₁₀Se₄₀", "family": "infrared chalcogenide glasses", "design": {"base": "Se", "second": "Ge", "second_percent": 21, "third": "In", "third_percent": 10, "fourth": "Sb", "fourth_percent": 29}, "nominal_atomic_percent": {"Ge": 21.0, "In": 10.0, "Sb": 29.0, "Se": 40.0}, "method": "A learned potential (a NEP) cooled 6 melts of about 100 atoms (starting temperature 1200 K) at 0.7 K/ps, under 0.3 GPa, and another, PET-MAD, annealed them. r²SCAN+rVV10 then relaxed each glass's atoms and volume at 0 K. The melts were cooled under a load, which was chosen to bring six trial glasses near their measured densities. So fast a quench leaves more disorder than a real glass has, and the composition may really crystallise or unmix. The cells were relaxed in r²SCAN+rVV10 at one k-point, without spin, first by VASP and then more tightly by our DFT code, which moved a cell's atoms by up to 0.88 Å. The density, the neighbours, the spectrum and HSE06's levels are our DFT code's, of the cells as it left them. The moduli, the formation energy and any dielectric constant are VASP's, of the cells as VASP had left them. A cell counts as relaxed if no force is over 0.15 eV/Å. A learned potential proposes how the ions follow a strain or a field, and directions in which it slides are pinned. That can leave one cell's modulus a fifth too high. The moduli are Voigt's averages, an upper bound. Neighbours are counted within 0.4 Å of the sum of their covalent radii but not across four-membered rings, and their means are over the atoms. The mean bond length averages each kind of bond's median. The formation energy is from the elements' crystals and molecules, whose runs had their own cutoff and k-meshes, with no correction. The electrons' responses are plain r²SCAN's. The spectrum is our DFT code's, of independent electrons on a 2×2×2 mesh, with the empty bands raised by HSE06's shift. Tauc's line is fitted where α is 100,000 to 400,000 per cm. The index is at 1550 nm, from that spectrum alone. The index leaves out the defects' absorption, below the Tauc gap or under 0.25 eV in r²SCAN. A nearly gapless cell's index can be a fifth from the others'. The gap between a cell's HSE06 levels is left out where its gap at Γ in r²SCAN+rVV10 is under 0.25 eV, as such a cell may have a lower state with spin. In plain r²SCAN the mean gap of the cells whose HSE06 gaps are given is 0.57 eV at Γ, but 0.32 eV on the spectrum's mesh, so a gap at Γ can overstate a cell's band gap.", "check_against_measurements": {"summary": "Against measurements on chalcogenide films and glasses, this method's mean error, and its root-mean-square error in a change, were: density 3% low and 4% (32 cases, and 1 with no value); Young's modulus 14% low and 20% (32 cases); index 7% high and 11% (18 cases); dielectric constant κ 4% high and 24% (8 cases, and 2 with no value); Tauc gap 22% low and 29% (27 cases). Over amorphous materials of all sorts, they were 1% high and 2% for 50 bond lengths, and 1% high and 13% for 53 coordination numbers. Between like materials the Tauc gap did no better than predicting no change. There were too few cases to judge dielectric constant κ. No formation energy or thermal conductivity was compared. The check didn't have our DFT code's relaxation, spectra and levels, so the errors with those are untested.", "properties": {"density": {"bar": "met", "least_change_taken_as_resolved": "10%"}, "Young's modulus": {"bar": "missed, with an error in a change of 20%, against a bar of 13% and 44% for predicting no change", "least_change_taken_as_resolved": "22%"}, "refractive index": {"bar": "missed, with an error in a change of 11%, against a bar of 3.5% and 22% for predicting no change", "least_change_taken_as_resolved": "13%"}, "mean bond length": {"bar": "missed, with an error in a change of 2.7% among films, against a bar of 2% and 22% for predicting no change", "least_change_taken_as_resolved": "4%"}, "mean coordination number": {"bar": "missed, with an error in a change of 13% (15% among films), against a bar of 10% and 69% for predicting no change", "least_change_taken_as_resolved": "17%"}}, "failed": {"Tauc gap, between like materials": "an error in a change of 29%, against a bar of 9% and 24% for predicting no change"}}, "density_g_per_cm3": {"mean": 5.45, "standard_error": 0.03, "cells": 6}, "youngs_modulus_gpa": null, "refractive_index": {"mean": 4.289, "standard_error": 0.067, "cells": 6}, "static_dielectric_constant": {"mean": 28.676, "standard_error": 2.063, "cells": 2}, "tauc_gap_ev": {"mean": 0.545, "standard_error": 0.055, "cells": 6}, "mean_coordination": {"mean": 3.15, "standard_error": 0.041, "cells": 6}, "mean_bond_length_angstrom": {"mean": 2.656, "standard_error": 0.006, "cells": 6}, "formation_energy_ev_per_atom": {"mean": -0.149, "standard_error": 0.003, "cells": 6}, "reuss_lower_bound_on_youngs_modulus_gpa": null, "neighbours": {"Ge": {"Ge": {"number": 0.73, "median_distance_angstrom": 2.505}, "In": {"number": 0.087, "median_distance_angstrom": 2.702}, "Sb": {"number": 0.865, "median_distance_angstrom": 2.704}, "Se": {"number": 2.063, "median_distance_angstrom": 2.44}}, "In": {"Ge": {"number": 0.183, "median_distance_angstrom": 2.702}, "Sb": {"number": 0.483, "median_distance_angstrom": 2.911}, "Se": {"number": 3.467, "median_distance_angstrom": 2.704}}, "Sb": {"Ge": {"number": 0.626, "median_distance_angstrom": 2.704}, "In": {"number": 0.167, "median_distance_angstrom": 2.911}, "Sb": {"number": 1.678, "median_distance_angstrom": 2.907}, "Se": {"number": 0.782, "median_distance_angstrom": 2.681}}, "Se": {"Ge": {"number": 1.083, "median_distance_angstrom": 2.44}, "In": {"number": 0.867, "median_distance_angstrom": 2.704}, "Sb": {"number": 0.567, "median_distance_angstrom": 2.681}}}, "spectrum": {"note": "Near and below the gap it includes the defect states that so fast a quench leaves. There one cell's transition can dominate, and so coarse a mesh can exaggerate it. Points that those lowest transitions dominate are left out.", "photon_energy_ev": [1.0, 1.5, 2.0, 2.5, 3.0, 3.5], "epsilon_2": [6.451, 9.918, 12.253, 14.03, 14.332, 14.247]}, "each_cells_hse06_gap_between_levels_at_gamma_ev": [0.89, 0.939, 0.592, null, 0.79, 0.677], "hse06_shift_of_the_spectrum_ev": 0.258, "each_cells_refractive_index": [4.254, 4.137, 4.502, 4.327, 4.115, 4.454], "notes_on_the_results": {"why_null": "Values of youngs_modulus_gpa and reuss_lower_bound_on_youngs_modulus_gpa that aren't known to be sound are left out.", "remarks": ["Cell 3 gave no response to a field. As VASP had left it, its gap in r²SCAN is under 0.25 eV, which is too narrow for a finite field.", "Cell 4 gave no response to a field. As VASP had left it, its gap in r²SCAN is under 0.25 eV, which is too narrow for a finite field.", "HSE06's highest filled and lowest empty levels at Γ may be a defect's.", "HSE06's shift is how much further apart it puts the six levels on each side of the gap, on average, than r²SCAN does.", "Tauc's line is fitted to the cells' mean r²SCAN spectrum of independent electrons, raised by HSE06's shift, where α is 100,000 to 400,000 cm⁻¹.", "The cells that have a spectrum have a mean density of 5.450 g/cm³.", "These cells' mean spectrum absorbs at the index's wavelength (α is about 50,000 cm⁻¹), so that figure is the real part."]}, "run_times": ["melt and quench on a learned NEP in LAMMPS, and an anneal on PET-MAD-S 1.6, 6 runs (98 to 102 atoms): 1,141 to 1,363 s each on 4 vCPUs (AMD EPYC).", "r²SCAN+rVV10 relaxation in our DFT code, 6 runs (98 to 102 atoms): 143 to 506 s each on 8 vCPUs (AMD EPYC, Intel Xeon).", "r²SCAN optical spectrum and HSE06 levels in our DFT code, 6 runs (98 to 102 atoms): 99 to 259 s each on 16 vCPUs (AMD EPYC, Intel Xeon)."]}